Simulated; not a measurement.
{"formula": "SrAu10Bi", "space_group": "Pmmm", "property": "optical response and colour of a metal", "method": {"name": "r²SCAN", "program": "dft", "known_error": "In our tests on 21 metals, its reflectance near 633 nm missed the measured one by 4 percentage points in the median, but by 19 to 28 in copper, TiN and AuAl₂, and in an earlier test by 38 in VN."}, "notes": ["The spectrum is that of independent particles, without local fields or spin–orbit coupling. The free electrons' damping isn't calculated, but taken as 0.1 eV. The transitions between bands are smeared by 0.1 eV, and their lifetimes, which would smooth peaks and dips, are left out.", "A reflectance is a flat surface's at normal incidence, and the colour is that of its mirror reflection in daylight. They and ε are means over polarisations. The film is free-standing and has that mean ε, and the sunlight is AM1.5G. The sphere is far smaller than the wavelength, and a value for a range is a mean over photon energy.", "r²SCAN puts the filled d bands of Au too high, so any transitions from them begin too low, in a true metal by some tenths of an eV.", "The lowest plasmon is taken as the first energy at which ε₁ rises through zero with an ε₂ under 2, or under 5 if that zero is sharp."], "values": {"unscreened_plasma_energy_of_free_electrons_eV": 4.24, "least_unscreened_plasma_energy_over_polarisations_eV": 3.63, "polarisation_of_plasmon_and_onset": "along a", "lowest_plasmon_eV": null, "interband_onset_eV": null, "reflectance_percent": {"450 nm": 46, "550 nm": 57, "633 nm": 64, "650 nm": 65}, "permittivity_at_633_nm": {"ε1": -8.8, "ε2": 15}, "interband_ε2": {"0.5 eV": 58, "0.75 eV": 54, "1 eV": 50, "1.25 eV": 32, "1.5 eV": 25, "2 eV": 14, "3 eV": 10, "5 eV": 5.3}, "plasmonic_quality_−ε1/ε2_at_633_nm": 0.59, "colour_CIELAB": {"L*": 81, "a*": 2, "b*": 10, "C*": 10}, "sunlight_absorbed_by_an_opaque_piece_percent": 36, "daylight_through_a_10_nm_film_percent": 33, "width_of_hyperbolic_range_eV": 0.0, "absorption_of_a_small_sphere_in_water_um2_per_um3": {"400 to 700 nm": 22, "700 to 1350 nm": 4.4}, "mean_interband_ε2_from_800_to_2500_nm": 43}, "structure": {"cell": {"a": 4.593, "b": 5.645, "c": 9.743}, "sites": [["Sr", "1a", 0, 0, 0], ["Au", "1d", 0.5, 0, 0.5], ["Au", "1f", 0.5, 0.5, 0], ["Au", "2q", 0, 0, 0.3388], ["Au", "2r", 0, 0.5, 0.1746], ["Au", "4v", 0.5, 0.2467, 0.2464], ["Bi", "1g", 0, 0.5, 0.5]], "relaxed_in": "r²SCAN", "starting_structure": "a calculated one from the Alexandria database"}, "ground_state": {"method": "r²SCAN", "program": "dft", "energy_above_hull_meV_per_atom": 30, "magnetic_order": "none"}, "notes_on_the_results": {"notes": ["The free electrons' plasma energy is 4.24 eV (5.1 along a, 3.9 along b and 3.6 along c). The plasmon is given for light polarised along a, where the crystal conducts best. That polarisation's ε₁ first rises through zero at 6.53 eV, but with an ε₂ of 3.6 that is too damped to count as a plasmon. With such a loss a zero counts only if its width is under a fifth of its energy, and this one's width is more than that energy. That polarisation has no plasmon up to 22 eV.", "For light polarised along a, the ε₂ of the transitions between bands is already over 1 at 0.3 eV, the lowest energy that is looked at, so no onset is given.", "At 633 nm, depending on the polarisation, it reflects 67% along a, 62% along b and 62% along c, a contrast of 5 points.", "The absorption of a small sphere of it in water has no strong, clear peak between 0.5 and 5 eV, but rises to 85 μm² per μm³ by 5 eV. The sphere's plasmon needs ε₁ near −3.5 and a small ε₂.", "From 6.53 eV to 7.58 eV, ε₁ is negative for one polarisation and positive for another, and that is the widest of several such stretches. But to count as hyperbolic it has to be larger in size than ε₂ in both, and no such range is 0.05 eV wide. Within that stretch it comes nearest at 6.99 eV, where ε is 0.27 + 3.4i along a, −0.07 + 3.2i along b and −0.26 + 3.3i along c.", "The remaining notes are on the crystal's structure and ground state.", "Spin–orbit coupling takes the ground state's density of states at the Fermi level from 0.32 to 0.42 per eV per atom."]}, "run_times": {"this_property": ["r²SCAN single point with independent-particle optics (12 atoms, 252 k-points, 126-point k-mesh for the optics, 187 bands, k·p interpolation between the k-points): 3.5 min on 4 vCPUs (Intel Xeon)."]}}